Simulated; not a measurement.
{"formula": "IrAsBr2", "space_group": "P3m1", "property": "orbital make-up of the electronic states", "method": {"name": "r²SCAN+rVV10, with Löwdin's projections of the states", "program": "our DFT code", "known_error": "In our tests on 61 crystals, our DFT code and VASP agreed within 0.05 eV on a centre and 1 point on a share nine times in ten, but another choice of orbitals often changes a share by 10 to 60% of itself, and typically moves a centre by 0.1 eV, or by 0.3 for an early metal's d and 0.7 for a metal's p."}, "notes": ["Our DFT code projects the states on free atoms' orbitals, made orthogonal by Löwdin's method, and our own script averages over energy, so counts and shares are approximate.", "A shell's centre is the mean energy of the middle 80% of its filled states, over all its element's atoms, and its marks are the means around their 10% and 90% points. Its count includes its share of the bonds, so a formally empty shell has one too.", "Energies are from the valence-band top, and states are counted down to −12 eV, or −17 for As 4s, As 4p and Br 4p. A shell may have gaps between its marks, so its centre is a mean and needn't be a level. Weight in a distant band can pull a mark far out, and the centre too.", "The shares of the highest filled and the lowest empty state are means over any states that are degenerate with them. Those within 0.3 eV can differ, since a flatter band nearby can outweigh that state.", "The rest of the states lies in shells that aren't named, such as most elements' outer s, or in no orbital, as between the atoms. Most metals' empty p shells aren't projected on, so their neighbours' counts and shares take in part of that weight.", "These states are calculated without spin–orbit coupling, which would split Br 4p and Ir 5d.", "The remaining notes are on the crystal's structure and ground state.", "In our tests on compounds of Rh, Ir, Pd, Pt or Au with oxygen or a halogen, the gap in r²SCAN+rVV10 was typically 30 to 50% narrower than HSE06's, which may itself be too wide.", "With spin–orbit coupling a gap in r²SCAN+rVV10 is usually too narrow, so it needn't be nearer the real one than the gap without."], "structure": {"cell": {"a": 3.712, "c": 7.999}, "sites": [["Ir", "1a", 0, 0, 0], ["As", "1b", "1/3", "2/3", 0.1309], ["Br", "1b", "1/3", "2/3", 0.4208], ["Br", "1c", "2/3", "1/3", 0.7985]], "relaxed_in": "r²SCAN+rVV10", "starting_structure": "a calculated one from the Alexandria database"}, "values": {"filled_shells": {"Ir 5d": {"electrons_per_atom": 8.0, "centre_eV": -1.92, "lower_mark_eV": -4.6, "upper_mark_eV": -0.3}, "As 4s": {"electrons_per_atom": 1.6, "centre_eV": -10.9, "lower_mark_eV": -13.9, "upper_mark_eV": -8.0}, "As 4p": {"electrons_per_atom": 3.1, "centre_eV": -3.76, "lower_mark_eV": null, "upper_mark_eV": -1.3}, "Br 4p": {"electrons_per_atom": 5.2, "centre_eV": -2.56, "lower_mark_eV": -5.1, "upper_mark_eV": -0.4}}, "shares_within_0.3_eV_of_the_valence_band_top_percent": {"Br 4p": 51, "Ir 5d": 43, "As 4p": 4, "the rest": 2}, "shares_within_0.3_eV_of_the_conduction_band_bottom_percent": {"Ir 5d": 56, "Br 4p": 22, "As 4s": 15, "As 4p": 2, "the rest": 4}, "shares_of_the_highest_filled_state_percent": {"Br 4p": 67, "Ir 5d": 29, "As 4p": 3, "the rest": 1}, "shares_of_the_lowest_empty_state_percent": {"Ir 5d": 59, "Br 4p": 21, "As 4s": 16, "the rest": 4}}, "ground_state": {"method": "r²SCAN+rVV10", "program": "our DFT code", "energy_above_hull_meV_per_atom": 49, "magnetic_order": "none"}, "notes_on_the_results": {"notes": ["Part of As 4p lies far down, among the s bands, which pull its lower mark down to −7.4 eV, so that isn't given as a value."]}, "run_times": {"this_property": ["Our DFT code, r²SCAN+rVV10 single point with density of states (4 atoms, 256 k-points, 2,023-point k-mesh for the density of states): 31 s on 4 vCPUs (Intel Xeon)."]}}